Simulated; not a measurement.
{"formula": "NaMn2InBr6", "space_group": "C2/c", "property": "orbital make-up of the electronic states", "method": {"name": "r²SCAN+U+rVV10 (U = 1.7 eV on Mn), with Löwdin's projections of the states", "program": "our DFT code", "known_error": "In our tests on eleven compounds of Cr to Ni, VASP's U, which acts on other orbitals than our DFT code's, gave the d states 1 to 9 points more of the valence edge, in one made the lowest empty state another band's, and moved the d states' centre up by up to 0.4 eV and the anion's p down by up to 0.6 in the five where those were compared, while another choice of orbitals often changes a share by 10 to 60% of itself."}, "notes": ["Our DFT code projects the states on free atoms' orbitals, made orthogonal by Löwdin's method, and our own script averages over energy, so counts and shares are approximate.", "A shell's centre is the mean energy of the middle 80% of its filled states, over all its element's atoms, and its marks are the means around their 10% and 90% points. Its count includes its share of the bonds, so a formally empty shell has one too.", "Energies are from the valence-band top, and states are counted down to −12 eV, or −17 for In 5s, In 5p and Br 4p. A shell may have gaps between its marks, so its centre is a mean and needn't be a level. Weight in a distant band can pull a mark far out, and the centre too.", "The U lowers the filled states of the shell that it acts on and raises the empty ones, so these figures depend on its size.", "The shares of the highest filled and the lowest empty state are means over any states that are degenerate with them. Those within 0.3 eV can differ, since a flatter band nearby can outweigh that state.", "The rest of the states lies in shells that aren't named, such as most elements' outer s, or in no orbital, as between the atoms. Most metals' empty p shells aren't projected on, so their neighbours' counts and shares take in part of that weight.", "These states are calculated without spin–orbit coupling, which would split Br 4p and In 5p.", "The remaining notes are on the crystal's structure and ground state.", "In our tests on five chlorides and bromides, the gap in r²SCAN with a U was up to 1.5 eV too narrow.", "r²SCAN+U+rVV10 can choose the wrong magnetic order, or give one to a crystal that really has none."], "structure": {"cell": {"a": 13.818, "b": 13.41, "c": 7.172, "beta": 97.9}, "sites": [["Na", "4e", 0, 0.224, 0.25], ["Mn", "8f", 0.1897, 0.0895, 0.7943], ["In", "4e", 0, 0.5898, 0.25], ["Br", "8f", 0.1193, 0.2341, 0.6112], ["Br", "8f", 0.1297, 0.3897, 0.1573], ["Br", "8f", 0.1348, 0.0722, 0.1199]], "relaxed_in": "r²SCAN+U+rVV10 (U = 1.7 eV on Mn)", "starting_structure": "a calculated one from the Alexandria database"}, "values": {"filled_shells": {"Mn 3d": {"electrons_per_atom": 5.2, "centre_eV": -4.01, "lower_mark_eV": -4.9, "upper_mark_eV": -1.9}, "In 5s": {"electrons_per_atom": 1.9, "centre_eV": -2.13, "lower_mark_eV": -4.8, "upper_mark_eV": -0.1}, "In 5p": {"electrons_per_atom": 0.9, "centre_eV": null, "lower_mark_eV": null, "upper_mark_eV": -1.8}, "Br 4p": {"electrons_per_atom": 5.6, "centre_eV": -2.68, "lower_mark_eV": -4.5, "upper_mark_eV": -1.5}}, "shares_within_0.3_eV_of_the_valence_band_top_percent": {"Br 4p": 47, "In 5s": 46, "Mn 3d": 3, "In 5p": 1, "the rest": 3}, "shares_within_0.3_eV_of_the_conduction_band_bottom_percent": {"Mn 3d": 67, "In 5p": 13, "Br 4p": 4, "the rest": 16}, "shares_of_the_highest_filled_state_percent": {"Br 4p": 49, "In 5s": 43, "Mn 3d": 4, "In 5p": 1, "the rest": 2}, "shares_of_the_lowest_empty_state_percent": {"In 5p": 36, "Mn 3d": 27, "Br 4p": 6, "In 5s": 1, "the rest": 31}}, "ground_state": {"method": "r²SCAN+U+rVV10", "program": "our DFT code", "energy_above_hull_meV_per_atom": 95, "magnetic_order": "antiferromagnetic"}, "notes_on_the_results": {"notes": ["Part of In 5p lies far down, among the s bands, which pull its lower mark down to −14.7 eV, and can pull its centre too, which comes out at −4.76 eV, so neither is given as a value."]}, "run_times": {"this_property": ["Our DFT code, r²SCAN+U+rVV10 single point with density of states (40 atoms, 36 k-points, 160-point k-mesh for the density of states, spin-polarised): 3.1 min on 16 vCPUs (AMD EPYC)."]}}